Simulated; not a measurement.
{"series": "Ions by the loss of Me from Ta(O)Meₙ, in the gas", "what_changes": "the number of Me ligands, n", "about": "These values are gathered from the members' own records, and the series may have further members that aren't given here. A pair of members is compared in the methods that have both. The methods disagree on it if two put it in opposite orders, each by more than any stated margin, and it's otherwise too close to tell if one is within that margin. Signs are counted likewise. A percentage is null where the mean size is within the margin. Agreement between methods doesn't show that they're right.", "quantities": [{"quantity": "the threshold at 0 K of dissociative attachment, with the electron on what is lost, in eV", "methods_and_checks": ["A threshold is the least energy that an electron has to bring for the parts at rest, with no barrier or resonance calculated, and a negative one means that the step gives out energy. Single points in PySCF, in a triple-zeta basis with diffuse functions (quadruple zeta for CCSD(T)), on ωB97X-D3(BJ) structures, with a shared spin–orbit shift and, unless the value is vertical, zero-point energy. A member may never have been made. Each ion has the lowest form that any start reached. Other isomers weren't searched for, and may lie lower. Thresholds of attachment aren't checked against measurements."], "members": [{"member": "e⁻ + Ta(O)Me → TaO + CH3⁻", "note": "In ωB97M-V, Ta(O)Me is a mixture of spins (⟨S²⟩ is 0.50, against 0.00 for a pure singlet), and no energy is corrected for that.", "ωB97M-V": 2.55, "PBE0-D3(BJ)": 2.83, "r²SCAN-D4": 2.86, "B2GP-PLYP-D3(BJ)": 2.59, "CCSD(T)": 2.43}, {"member": "e⁻ + Ta(O)Me2 → Ta(O)Me + CH3⁻", "note": "In ωB97M-V, Ta(O)Me is a mixture of spins (⟨S²⟩ is 0.50, against 0.00 for a pure singlet), and no energy is corrected for that.", "ωB97M-V": 3.32, "PBE0-D3(BJ)": 3.43, "r²SCAN-D4": 3.38, "B2GP-PLYP-D3(BJ)": 3.4, "CCSD(T)": 3.23}, {"member": "e⁻ + Ta(O)Me3 → Ta(O)Me2 + CH3⁻", "ωB97M-V": 3.47, "PBE0-D3(BJ)": 3.5, "r²SCAN-D4": 3.46, "B2GP-PLYP-D3(BJ)": 3.54, "CCSD(T)": 3.42}], "agreement": {"margin": 0.05, "all methods": {"on_each_member's_sign": {"agree": 3, "disagree": 0}, "on_each_pair's_order": {"agree": 3, "disagree": 0}}, "PBE0-D3(BJ) against ωB97M-V": {"on_each_member's_sign": {"agree": 3, "disagree": 0}, "on_each_pair's_order": {"agree": 3, "disagree": 0}, "mean_difference": 0.14, "mean_absolute_difference_as_percent_of_the_mean_size": 4.5, "mean_absolute_difference_in_changes_between_members_as_percent_of_their_mean_size": 27.2}, "r²SCAN-D4 against ωB97M-V": {"on_each_member's_sign": {"agree": 3, "disagree": 0}, "on_each_pair's_order": {"agree": 3, "disagree": 0}, "mean_difference": 0.12, "mean_absolute_difference_as_percent_of_the_mean_size": 4.1, "mean_absolute_difference_in_changes_between_members_as_percent_of_their_mean_size": 34.8}, "B2GP-PLYP-D3(BJ) against ωB97M-V": {"on_each_member's_sign": {"agree": 3, "disagree": 0}, "on_each_pair's_order": {"agree": 3, "disagree": 0}, "mean_difference": 0.0633, "mean_absolute_difference_as_percent_of_the_mean_size": 2.0, "mean_absolute_difference_in_changes_between_members_as_percent_of_their_mean_size": 4.3}, "CCSD(T) against ωB97M-V": {"on_each_member's_sign": {"agree": 3, "disagree": 0}, "on_each_pair's_order": {"agree": 3, "disagree": 0}, "mean_difference": -0.0867, "mean_absolute_difference_as_percent_of_the_mean_size": 2.8, "mean_absolute_difference_in_changes_between_members_as_percent_of_their_mean_size": 7.6}}}, {"quantity": "the threshold at 0 K of dissociative ionisation, in eV", "methods_and_checks": ["A threshold is the least energy that an electron has to bring for the parts at rest, with no barrier or resonance calculated, and a negative one means that the step gives out energy. Single points in PySCF, in a triple-zeta basis with diffuse functions (quadruple zeta for CCSD(T)), on ωB97X-D3(BJ) structures, with a shared spin–orbit shift and, unless the value is vertical, zero-point energy. A member may never have been made. Each ion has the lowest form that any start reached. Other isomers weren't searched for, and may lie lower. The check that follows covers only the members that are marked as within it. On 16 measured thresholds of dissociative ionisation (of halomethanes, three hydrides and three carbonyls), ωB97M-V is off by a mean of 0.25 eV (2.1%), which passes the limit of 3% that was set beforehand, as do its trends."], "members": [{"member": "e⁻ + Ta(O)Me → TaO⁺ + CH3 + 2 e⁻", "note": "In ωB97M-V, Ta(O)Me is a mixture of spins (⟨S²⟩ is 0.50, against 0.00 for a pure singlet), and no energy is corrected for that.", "ωB97M-V": 10.68, "PBE0-D3(BJ)": 10.56, "r²SCAN-D4": 10.5, "B2GP-PLYP-D3(BJ)": 10.44, "CCSD(T)": 10.48}, {"member": "e⁻ + Ta(O)Me2 → Ta(O)Me⁺ + CH3 + 2 e⁻", "ωB97M-V": 10.74, "PBE0-D3(BJ)": 10.63, "r²SCAN-D4": 10.54, "B2GP-PLYP-D3(BJ)": 10.54, "CCSD(T)": 10.6}, {"member": "e⁻ + Ta(O)Me3 → Ta(O)Me2⁺ + CH3 + 2 e⁻", "ωB97M-V": 10.86, "PBE0-D3(BJ)": 10.69, "r²SCAN-D4": 10.59, "B2GP-PLYP-D3(BJ)": 10.67, "CCSD(T)": 10.75}], "agreement": {"margin": 0.05, "all methods": {"on_each_member's_sign": {"agree": 3, "disagree": 0}, "on_each_pair's_order": {"agree": 1, "disagree": 0, "too_close_to_tell": 2}}, "PBE0-D3(BJ) against ωB97M-V": {"on_each_member's_sign": {"agree": 3, "disagree": 0}, "on_each_pair's_order": {"agree": 3, "disagree": 0}, "mean_difference": -0.133, "mean_absolute_difference_as_percent_of_the_mean_size": 1.2, "mean_absolute_difference_in_changes_between_members_as_percent_of_their_mean_size": 33.3}, "r²SCAN-D4 against ωB97M-V": {"on_each_member's_sign": {"agree": 3, "disagree": 0}, "on_each_pair's_order": {"agree": 1, "disagree": 0, "too_close_to_tell": 2}, "mean_difference": -0.217, "mean_absolute_difference_as_percent_of_the_mean_size": 2.0, "mean_absolute_difference_in_changes_between_members_as_percent_of_their_mean_size": 50.0}, "B2GP-PLYP-D3(BJ) against ωB97M-V": {"on_each_member's_sign": {"agree": 3, "disagree": 0}, "on_each_pair's_order": {"agree": 3, "disagree": 0}, "mean_difference": -0.21, "mean_absolute_difference_as_percent_of_the_mean_size": 2.0, "mean_absolute_difference_in_changes_between_members_as_percent_of_their_mean_size": 27.8}, "CCSD(T) against ωB97M-V": {"on_each_member's_sign": {"agree": 3, "disagree": 0}, "on_each_pair's_order": {"agree": 3, "disagree": 0}, "mean_difference": -0.15, "mean_absolute_difference_as_percent_of_the_mean_size": 1.4, "mean_absolute_difference_in_changes_between_members_as_percent_of_their_mean_size": 50.0}}}, {"quantity": "the threshold at 0 K of dissociative attachment, with the electron on what remains, in eV", "methods_and_checks": ["A threshold is the least energy that an electron has to bring for the parts at rest, with no barrier or resonance calculated, and a negative one means that the step gives out energy. Single points in PySCF, in a triple-zeta basis with diffuse functions (quadruple zeta for CCSD(T)), on ωB97X-D3(BJ) structures, with a shared spin–orbit shift and, unless the value is vertical, zero-point energy. A member may never have been made. Each ion has the lowest form that any start reached. Other isomers weren't searched for, and may lie lower. Thresholds of attachment aren't checked against measurements."], "members": [{"member": "e⁻ + Ta(O)Me → TaO⁻ + CH3", "note": "In ωB97M-V, Ta(O)Me is a mixture of spins (⟨S²⟩ is 0.50, against 0.00 for a pure singlet), and no energy is corrected for that. Its own record has more doubts.", "ωB97M-V": 1.81, "PBE0-D3(BJ)": 1.81, "r²SCAN-D4": 1.85, "B2GP-PLYP-D3(BJ)": 1.88, "CCSD(T)": 1.63}, {"member": "e⁻ + Ta(O)Me2 → Ta(O)Me⁻ + CH3", "ωB97M-V": 2.13, "PBE0-D3(BJ)": 2.19, "r²SCAN-D4": 2.1, "B2GP-PLYP-D3(BJ)": 2.14, "CCSD(T)": 1.94}, {"member": "e⁻ + Ta(O)Me3 → Ta(O)Me2⁻ + CH3", "ωB97M-V": 2.46, "PBE0-D3(BJ)": 2.51, "r²SCAN-D4": 2.45, "B2GP-PLYP-D3(BJ)": 2.42, "CCSD(T)": 2.25}], "agreement": {"margin": 0.05, "all methods": {"on_each_member's_sign": {"agree": 3, "disagree": 0}, "on_each_pair's_order": {"agree": 3, "disagree": 0}}, "PBE0-D3(BJ) against ωB97M-V": {"on_each_member's_sign": {"agree": 3, "disagree": 0}, "on_each_pair's_order": {"agree": 3, "disagree": 0}, "mean_difference": 0.0367, "mean_absolute_difference_as_percent_of_the_mean_size": 1.7, "mean_absolute_difference_in_changes_between_members_as_percent_of_their_mean_size": 9.2}, "r²SCAN-D4 against ωB97M-V": {"on_each_member's_sign": {"agree": 3, "disagree": 0}, "on_each_pair's_order": {"agree": 3, "disagree": 0}, "mean_difference": 0.0, "mean_absolute_difference_as_percent_of_the_mean_size": 1.2, "mean_absolute_difference_in_changes_between_members_as_percent_of_their_mean_size": 10.8}, "B2GP-PLYP-D3(BJ) against ωB97M-V": {"on_each_member's_sign": {"agree": 3, "disagree": 0}, "on_each_pair's_order": {"agree": 3, "disagree": 0}, "mean_difference": 0.0133, "mean_absolute_difference_as_percent_of_the_mean_size": 1.9, "mean_absolute_difference_in_changes_between_members_as_percent_of_their_mean_size": 16.9}, "CCSD(T) against ωB97M-V": {"on_each_member's_sign": {"agree": 3, "disagree": 0}, "on_each_pair's_order": {"agree": 3, "disagree": 0}, "mean_difference": -0.193, "mean_absolute_difference_as_percent_of_the_mean_size": 9.1, "mean_absolute_difference_in_changes_between_members_as_percent_of_their_mean_size": 4.6}}}]}